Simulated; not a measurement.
{"series": "Permittivity and gap: perovskite ATiO₃ with 4 Zr for Ti in 8 formula units, with its cations in a quasi-random order, stress-free", "what_changes": "A", "about": "These values are gathered from the members' own records, and the series may have further members that aren't given here. A pair of members is compared in the methods that have both. The methods disagree on it if two put it in opposite orders, each by more than any stated margin, and it's otherwise too close to tell if one is within that margin. Signs are counted likewise. A percentage is null where the mean size is within the margin. Agreement between methods doesn't show that they're right.", "quantities": [{"quantity": "1000 over the mean static permittivity", "methods_and_checks": [{"for": ["Ba", "Pb"], "about": "DFT in VASP at 0 K, in small ordered cells, from structures that the learned potential PET-MAD proposed. Each functional has its own relaxations. A ferroelectric cell's permittivity is that of one frozen domain. So a dopant or strain that makes it more polar can lower it here, and yet raise it at room temperature, by bringing the Curie point nearer. No such permittivity has a check against measurements. Of the checks against measurements that bear on such cells, r²SCAN+rVV10 passed 2 and missed 3, as the members' records say. It missed the check of changes with doping and alloying. A doped cell is one arrangement in one shape of cell, either of which can decide the sign of a change."}, {"for": ["Ca"], "about": "DFT in VASP at 0 K, in small ordered cells, from structures that the learned potential PET-MAD proposed. Each functional has its own relaxations. A ferroelectric cell's permittivity is that of one frozen domain. So a dopant or strain that makes it more polar can lower it here, and yet raise it at room temperature, by bringing the Curie point nearer. No such permittivity has a check against measurements. Of the checks against measurements that bear on such cells, r²SCAN+rVV10 passed 2 and missed 3, as the members' records say. It missed the check of changes with doping and alloying. A doped cell is one arrangement in one shape of cell, either of which can decide the sign of a change. Undoped CaTiO₃'s permittivity in r²SCAN+rVV10 is about 290 to 590 along its axes, against a measured 170 at room temperature (quoted by Železný and others)."}, {"for": ["Sr"], "about": "DFT in VASP at 0 K, in small ordered cells, from structures that the learned potential PET-MAD proposed. Each functional has its own relaxations. A ferroelectric cell's permittivity is that of one frozen domain. So a dopant or strain that makes it more polar can lower it here, and yet raise it at room temperature, by bringing the Curie point nearer. No such permittivity has a check against measurements. Of the checks against measurements that bear on such cells, r²SCAN+rVV10 passed 2 and missed 3, as the members' records say. It missed the check of changes with doping and alloying. A doped cell is one arrangement in one shape of cell, either of which can decide the sign of a change. Undoped SrTiO₃ is slightly ferroelectric here in r²SCAN+rVV10 and PBEsol, but not in the LDA, so a change that undoes this can raise its permittivity. The real crystal isn't polar even when cold, because of its ions' quantum motion, which is left out here."}], "members": [{"member": "Ba", "note": "As the cell repeats, its added Zr atoms form an endless network of sites under 4 Å apart. By formal charges, its ions' shifts give a polarisation in µC/cm² of 11.7 in r²SCAN+rVV10, 13.1 in PBEsol and 11.9 in the LDA. Its own record lists a doubt.", "r²SCAN+rVV10": 14.4, "PBEsol": 11.8, "LDA": 12.5}, {"member": "Ca", "note": "As the cell repeats, its added Zr atoms form an endless network of sites under 4 Å apart. By formal charges, its ions' shifts give a polarisation in µC/cm² of 8.3 in r²SCAN+rVV10, 8.8 in PBEsol and 7.5 in the LDA. Its own record lists a doubt.", "r²SCAN+rVV10": 19.1, "PBEsol": 16.5, "LDA": 18.6}, {"member": "Pb", "note": "As the cell repeats, its added Zr atoms form an endless network of sites under 4 Å apart. By formal charges, its ions' shifts give a polarisation in µC/cm² of 46.6 in r²SCAN+rVV10, 45.7 in PBEsol and 43.4 in the LDA. Its own record lists a doubt.", "r²SCAN+rVV10": 8.3, "PBEsol": 10.1, "LDA": 10.3}, {"member": "Sr", "note": "As the cell repeats, its added Zr atoms form an endless network of sites under 4 Å apart. By formal charges, its ions' shifts give a polarisation in µC/cm² of 11.6 in r²SCAN+rVV10, 14.8 in PBEsol and 12.8 in the LDA. Its own record lists a doubt.", "r²SCAN+rVV10": 15.7, "PBEsol": 15.4, "LDA": 15.4}], "agreement": {"margin": 0.4, "all methods": {"on_each_member's_sign": {"agree": 4, "disagree": 0}, "on_each_pair's_order": {"agree": 6, "disagree": 0}}, "PBEsol against r²SCAN+rVV10": {"on_each_member's_sign": {"agree": 4, "disagree": 0}, "on_each_pair's_order": {"agree": 6, "disagree": 0}, "mean_difference": -0.925, "mean_absolute_difference_as_percent_of_the_mean_size": 12.7, "mean_absolute_difference_in_changes_between_members_as_percent_of_their_mean_size": 46.0}, "LDA against r²SCAN+rVV10": {"on_each_member's_sign": {"agree": 4, "disagree": 0}, "on_each_pair's_order": {"agree": 6, "disagree": 0}, "mean_difference": -0.175, "mean_absolute_difference_as_percent_of_the_mean_size": 8.2, "mean_absolute_difference_in_changes_between_members_as_percent_of_their_mean_size": 35.3}}}, {"quantity": "the permittivity between fields of ±1 MV/cm along the most polarisable axis", "methods_and_checks": ["DFT in VASP at 0 K, in small ordered cells, from structures that the learned potential PET-MAD proposed. Each functional has its own relaxations. Of the checks against measurements that bear on such cells, r²SCAN+rVV10 passed none and missed 1, as the members' records say. A doped cell is one arrangement in one shape of cell, either of which can decide the sign of a change."], "members": [{"member": "Ba", "note": "As the cell repeats, its added Zr atoms form an endless network of sites under 4 Å apart. Its own record lists a doubt.", "r²SCAN+rVV10": 67.0, "PBEsol": 83.5, "LDA": 76.9}, {"member": "Ca", "note": "As the cell repeats, its added Zr atoms form an endless network of sites under 4 Å apart. Its own record lists a doubt.", "r²SCAN+rVV10": 63.9, "PBEsol": 75.4, "LDA": 68.4}, {"member": "Pb", "note": "As the cell repeats, its added Zr atoms form an endless network of sites under 4 Å apart. The field switches it in every functional. Its own record lists a doubt.", "r²SCAN+rVV10": 351.0, "PBEsol": 391.0, "LDA": 413.0}, {"member": "Sr", "note": "As the cell repeats, its added Zr atoms form an endless network of sites under 4 Å apart. The field switches it in every functional. Its own record lists a doubt.", "r²SCAN+rVV10": 134.0, "PBEsol": 175.0, "LDA": 133.0}], "agreement": {"margin": 10.5, "all methods": {"on_each_member's_sign": {"agree": 4, "disagree": 0}, "on_each_pair's_order": {"agree": 5, "disagree": 0, "too_close_to_tell": 1}}, "PBEsol against r²SCAN+rVV10": {"on_each_member's_sign": {"agree": 4, "disagree": 0}, "on_each_pair's_order": {"agree": 5, "disagree": 0, "too_close_to_tell": 1}, "mean_difference": 27.2, "mean_absolute_difference_as_percent_of_the_mean_size": 17.7, "mean_absolute_difference_in_changes_between_members_as_percent_of_their_mean_size": 12.1}, "LDA against r²SCAN+rVV10": {"on_each_member's_sign": {"agree": 4, "disagree": 0}, "on_each_pair's_order": {"agree": 5, "disagree": 0, "too_close_to_tell": 1}, "mean_difference": 18.9, "mean_absolute_difference_as_percent_of_the_mean_size": 12.6, "mean_absolute_difference_in_changes_between_members_as_percent_of_their_mean_size": 20.9}}}, {"quantity": "the gap, in eV", "methods_and_checks": ["DFT in VASP at 0 K, in small ordered cells, from structures that the learned potential PET-MAD proposed. Each functional has its own relaxations, but for the hybrids and any G₀W₀, which are on the r²SCAN+rVV10 structures. Of the checks against measurements that bear on such cells, HSE06 passed 1 and missed none, as the members' records say. A doped cell is one arrangement in one shape of cell, either of which can decide the sign of a change."], "members": [{"member": "Ba", "note": "As the cell repeats, its added Zr atoms form an endless network of sites under 4 Å apart. Its own record lists a doubt.", "r²SCAN+rVV10": 3.03, "PBEsol": 2.61, "LDA": 2.56, "HSE06": 4.16, "dielectric-dependent hybrid": 4.34}, {"member": "Ca", "note": "As the cell repeats, its added Zr atoms form an endless network of sites under 4 Å apart. Its own record lists a doubt.", "r²SCAN+rVV10": 3.42, "PBEsol": 3.02, "LDA": 2.92, "HSE06": 4.61, "dielectric-dependent hybrid": 4.82}, {"member": "Pb", "note": "As the cell repeats, its added Zr atoms form an endless network of sites under 4 Å apart. Its own record lists a doubt.", "r²SCAN+rVV10": 2.87, "PBEsol": 2.51, "LDA": 2.36, "HSE06": 3.75, "dielectric-dependent hybrid": 3.7}, {"member": "Sr", "note": "As the cell repeats, its added Zr atoms form an endless network of sites under 4 Å apart. Its own record lists a doubt.", "r²SCAN+rVV10": 3.01, "PBEsol": 2.64, "LDA": 2.56, "HSE06": 4.15, "dielectric-dependent hybrid": 4.36}], "agreement": {"margin": 0.02, "all methods": {"on_each_member's_sign": {"agree": 4, "disagree": 0}, "on_each_pair's_order": {"agree": 5, "disagree": 0, "too_close_to_tell": 1}}, "PBEsol against r²SCAN+rVV10": {"on_each_member's_sign": {"agree": 4, "disagree": 0}, "on_each_pair's_order": {"agree": 5, "disagree": 0, "too_close_to_tell": 1}, "mean_difference": -0.387, "mean_absolute_difference_as_percent_of_the_mean_size": 12.6, "mean_absolute_difference_in_changes_between_members_as_percent_of_their_mean_size": 12.6}, "LDA against r²SCAN+rVV10": {"on_each_member's_sign": {"agree": 4, "disagree": 0}, "on_each_pair's_order": {"agree": 5, "disagree": 0, "too_close_to_tell": 1}, "mean_difference": -0.482, "mean_absolute_difference_as_percent_of_the_mean_size": 15.7, "mean_absolute_difference_in_changes_between_members_as_percent_of_their_mean_size": 12.6}, "HSE06 against r²SCAN+rVV10": {"on_each_member's_sign": {"agree": 4, "disagree": 0}, "on_each_pair's_order": {"agree": 5, "disagree": 0, "too_close_to_tell": 1}, "mean_difference": 1.09, "mean_absolute_difference_as_percent_of_the_mean_size": 35.2, "mean_absolute_difference_in_changes_between_members_as_percent_of_their_mean_size": 56.3}, "dielectric-dependent hybrid against r²SCAN+rVV10": {"on_each_member's_sign": {"agree": 4, "disagree": 0}, "on_each_pair's_order": {"agree": 5, "disagree": 0, "too_close_to_tell": 1}, "mean_difference": 1.22, "mean_absolute_difference_as_percent_of_the_mean_size": 39.7, "mean_absolute_difference_in_changes_between_members_as_percent_of_their_mean_size": 104.8}}}]}